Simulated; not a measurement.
{"material": "amorphous Ge₆Te₅₉Se₃₅", "nominal_atomic_percent": {"Ge": 6.0, "Se": 35.0, "Te": 59.0}, "how_its_cells_were_made": "A learned potential (a NEP) cooled 6 melts of about 100 atoms (starting temperature 1200 K) at 0.7 K/ps, under 0.3 GPa, and another, PET-MAD, annealed them. VASP, in r²SCAN+rVV10 without spin, then relaxed each glass's atoms and volume at 0 K. The melts were cooled under a load, which was chosen to bring six trial glasses near their measured densities. So fast a quench leaves more disorder than a real glass has, and the composition may really crystallise or unmix.", "cell": "Number 5 of 6. One cell's values scatter about the glass's.", "atoms_in_the_cell": {"Ge": 6, "Se": 35, "Te": 59}, "structure": {"method": "A learned potential's quench, last relaxed in r²SCAN+rVV10 by our DFT code.", "cubic_cell_side_angstrom": 15.066, "positions_angstrom": {"Ge": [[11.57, 5.93, 6.96], [0.02, 1.04, 0.45], [0.62, 13.34, 5.51], [1.22, 0.46, 7.63], [14.63, 12.96, 2.18], [2.36, 2.37, 9.84]], "Se": [[0.9, 5.22, 10.85], [5.11, 9.61, 6.46], [1.55, 1.97, 2.03], [14.34, 7.45, 2.71], [13.8, 12.5, 4.39], [0.2, 2.23, 8.82], [2.5, 1.56, 12.09], [1.15, 0.61, 5.26], [5.46, 10.26, 0.6], [0.56, 3.96, 2.77], [8.05, 9.29, 3.03], [1.61, 9.57, 7.24], [14.23, 11.14, 0.7], [11.72, 4.88, 9.11], [9.42, 14.28, 6.89], [13.03, 1.61, 4.38], [9.38, 14.62, 4.53], [0.3, 13.33, 7.89], [2.54, 12.11, 4.78], [9.08, 8.84, 5.08], [9.38, 11.13, 5.95], [13.48, 11.59, 12.0], [10.27, 9.59, 11.23], [3.51, 3.38, 13.11], [10.44, 12.0, 4.1], [11.12, 8.98, 1.36], [2.95, 4.66, 9.75], [3.43, 0.68, 8.51], [9.28, 14.29, 14.57], [11.27, 8.22, 7.63], [13.57, 5.53, 5.74], [14.03, 2.58, 14.04], [6.04, 6.08, 7.71], [12.51, 2.04, 10.6], [13.33, 14.86, 1.51]], "Te": [[1.68, 5.38, 13.47], [6.09, 14.13, 11.89], [8.46, 10.99, 9.75], [3.98, 11.16, 8.51], [13.33, 6.81, 11.76], [9.5, 5.54, 5.38], [10.4, 1.99, 12.01], [6.15, 5.96, 10.26], [4.24, 12.37, 12.98], [8.78, 2.17, 4.72], [6.98, 6.79, 1.76], [6.21, 3.16, 10.53], [5.23, 8.88, 2.89], [11.69, 11.37, 0.66], [11.12, 5.17, 3.14], [14.09, 0.33, 11.75], [11.58, 5.56, 13.59], [9.35, 5.56, 10.07], [5.73, 1.35, 15.04], [8.65, 12.98, 1.63], [7.74, 4.94, 14.53], [12.38, 1.94, 6.8], [7.75, 10.18, 14.6], [6.34, 12.83, 8.41], [6.48, 12.41, 5.61], [3.17, 8.37, 11.02], [14.79, 8.41, 8.49], [2.57, 12.61, 10.8], [1.65, 14.42, 14.41], [8.84, 0.35, 10.41], [0.09, 5.79, 7.76], [8.12, 2.97, 8.55], [11.89, 14.4, 7.46], [7.28, 8.19, 12.71], [1.26, 10.1, 12.13], [1.06, 8.91, 3.81], [2.2, 5.78, 1.77], [8.33, 2.16, 14.88], [5.02, 4.99, 0.66], [8.82, 7.5, 8.07], [6.54, 1.35, 6.65], [5.34, 0.69, 2.62], [2.13, 13.38, 1.91], [3.3, 6.43, 4.58], [12.31, 13.67, 12.92], [5.94, 9.65, 10.67], [4.34, 2.93, 6.17], [4.21, 14.0, 5.45], [11.0, 2.36, 2.94], [4.09, 6.95, 13.37], [3.78, 7.62, 7.41], [5.55, 4.79, 4.47], [14.96, 7.99, 13.68], [12.12, 8.51, 3.62], [8.63, 12.97, 12.15], [2.57, 9.11, 1.51], [12.18, 10.72, 10.01], [5.85, 13.11, 1.98], [13.38, 4.75, 0.44]]}}, "density": {"method": "The volume that VASP's r²SCAN+rVV10 gave after the learned potential's quench.", "known_error": "It was about 4% under the measured density in 32 chalcogenide glasses and films.", "g_per_cm3": 5.21}, "thermal_conductivity": {"method": "Calculated by the harmonic theory of Allen and Feldman, in r²SCAN+rVV10 without spin, by our plane-wave PAW DFT code. That relaxed the cell's atoms again at its volume, to 0.003 eV/Å, and found its force constants by perturbation theory, at 300 eV and Γ. They were interpolated to 4×4×4 wavevectors, with the long-ranged forces of the Born charges. A mode's diffusivity sums its couplings to the others by the heat flux, and we gave that sum's delta function a Gaussian's standard deviation of 0.29 meV, which is four spacings of the lower half of the modes. The modes have Bose–Einstein statistics, and the structure is frozen at every temperature. Anharmonicity, the long free paths of sound waves, any electrons' heat and a film's interfaces are left out.", "known_error": "It usually reads low, and it failed its check on changes. For about 35 chalcogenide glasses and films at room temperature, it gave a median of about 0.75 of the measured value, and 0.6 to 1.15 for eight in ten. Most bulk selenides read about 0.7, as did Ge₂Sb₂Te₅, the best-measured film, while one laboratory's films and two Te-rich glasses mostly read high. It followed the changes among bulk Ge–Ga–Se glasses, but among like tellurides it did worse than assuming none. Other temperatures are unchecked, and many such glasses soften or crystallise below 600 K.", "cautions": ["Some of these results are doubtful; see the notes after them."], "at_300_k_w_per_m_k": 0.129, "along_x_y_and_z_at_300_k_w_per_m_k": [0.12, 0.148, 0.121], "by_temperature_w_per_m_k": {"100 K": 0.122, "150 K": 0.126, "200 K": 0.128, "250 K": 0.129, "300 K": 0.129, "400 K": 0.13, "500 K": 0.13, "600 K": 0.13}, "notes_on_the_results": {"cautions": ["In this cell, some interpolated modes away from Γ are imaginary, and are left out."]}}, "dielectric_response": {"method": "Perturbation theory in r²SCAN+rVV10 by our DFT code, on one shifted k-point, with the ions' part from the harmonic modes at Γ. One soft mode can dominate that part in a cell.", "known_error": "These weren't checked against measurements, and defect levels in a quenched cell's gap can inflate them. In 99 chalcogenide cells the electronic constant was a median 6% above that of a method in VASP, and the static one 9%. In this cell, the program warned that the k-points may be too few for this response.", "electronic_dielectric_constant": 15.7, "static_dielectric_constant": 36.8, "mean_born_charges_e": {"Ge": 2.49, "Se": -1.08, "Te": 0.39}}, "run_times": ["r²SCAN+rVV10 relaxation, perturbation theory with a field and Allen–Feldman sums in our DFT code (100 atoms): 2,982 s on 16 vCPUs (AMD EPYC)."]}